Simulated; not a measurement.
{"step": "RuO(CH2CHCHCH2)* → Ru(CH2CHCHCH2)* + O*", "face": "Ru(0001)", "about": "Part of a network of reactions for the thermal atomic layer deposition of Ru on itself. The slab was cut from the crystal at rev-vdW-DF2's lattice (a = 2.711, c = 4.276 Å), and is 6.4 Å thick, with its lowest 50% of atoms held. In rev-vdW-DF2's tests of this slab with Cl, CO and an adatom, a finer k-mesh than the energies' moved an energy of adsorption by up to 0.01 eV (0.5%), a wider cell (where the site was the same) by 0.01 eV (0.6%), and more held layers by 0.07 eV (3.3%), where the percentages are of those energies' mean size.", "method": "Plane-wave PAW DFT in our DFT code. rev-vdW-DF2 made the structures and vibrations, from starts that learned potentials proposed, and r²SCAN+rVV10, optB88-vdW and RPBE are single points on those structures. optB88-vdW is close kin to rev-vdW-DF2, so their agreement shows little, and RPBE has no dispersion, so it binds large fragments too weakly. A star marks what is adsorbed. Each fragment is alone in its cell on a clean face, where a film that grows is crowded and rough. Energies are electronic, with no zero-point energy unless they say so. The slab is Ru64, with its lowest 32 atoms held, in a cell of 1.02 nm² by 25 Å, with a dipole correction. Its k-mesh is 2×2 shifted for structures and 3×3 shifted for energies, which are extrapolated from a Gaussian smearing of 0.2 eV. Each energy had a search for lower electronic states. rev-vdW-DF2's also tested for a magnet, and the other methods have spin only where it found one. Wavenumbers are with the slab held still, so by the reduced mass the stretch of a bond to one of its atoms is too low, by up to about half where that atom is much the lighter. Reactants and products are each at their lowest found, and apart, from runs that aren't among those timed here. Atoms count as bonded within 1.22 times the sum of their covalent radii plus 0.1 Å, and hollows of different stacking aren't told apart.", "search": "The learned potential PET-MAD began 18 scans and 40 guesses with the bonds half made, and refined the lowest, which it also tried at 24 other places. Another learned potential climbed from 32 copies of the lowest tops. DFT tried 4 of the lowest paths, and a lower one may exist. Moves between sites and conformers are taken to be faster than the step. One calculator jumped between all these structures, which is the likely cause of any warning on its trajectory's energy.", "known_errors": ["Against 15 barriers of small molecules on Ru, Rh, Ir and NiAl, derived from measurements (three are those of functionals that match molecular beams, one of them RPBE), the mean absolute error was 0.41 eV (46% of the mean size) in rev-vdW-DF2, 0.50 (55%) in r²SCAN+rVV10, 0.35 (39%) in optB88-vdW and 0.16 (18%) in RPBE. On average rev-vdW-DF2 put the 7 from the gas 0.56 eV (77%) too low, the 5 splittings on the surface 0.29 eV (31%) too low and the 3 recombinations 0.28 eV (22%) too high. In rev-vdW-DF2, 29 differences between them of over 0.2 eV (0.87 on average) were 58% off, and 86% had the right sign. So rev-vdW-DF2 missed our pass mark (0.2 eV and 25%, with differences under 50% off and 85% right in sign). RPBE met it. Trends between faces are barely tested. No measured case had a halogen, a precursor or a large ligand, or was on Mo or a silicide.", "In all 26 whole reactions that were checked against tabulated enthalpies (of metal halides, carbonyls and RuO₄), all four methods put the way from the gaseous precursor to the film too far uphill, by a mean 1.6 to 1.9 eV a molecule (47% to 57% of the mean size). Their spread doesn't show this error, and how it's shared among the steps is unknown.", "A random 162 steps were searched again on PET-MAD alone, about three times as hard and from another seed. In rev-vdW-DF2 its top was over 0.1 eV lower (about 14% of a typical barrier) in 24, and that much higher in 11. Only 10 of the lower ones were converged saddles that lead to the products, and those were at most 0.5 eV lower.", "As a test of the program alone, VASP made r²SCAN+rVV10 single points on the same structures for 1099 steps of smaller fragments without spin. Its barriers differed from our DFT code's by a mean 0.004 eV (0.6% of their mean size), and by at most 0.03."], "outcome": "The top is a saddle that was converged on DFT's forces, with a negative curvature along its mode. DFT relaxations from its two sides gave the structures before and after it. Those could stop at 0.05 eV/Å, so either may be a shelf and no true minimum.", "top_above_the_reactants_eV": {"rev-vdW-DF2": 0.28, "r²SCAN+rVV10": 0.28, "optB88-vdW": 0.3, "RPBE": 0.25, "range": "0.05 eV, 18% of their mean size (0.02 eV without RPBE)"}, "reaction_energy_eV": {"rev-vdW-DF2": -0.23, "r²SCAN+rVV10": -0.33, "optB88-vdW": -0.19, "RPBE": -0.33, "range": "0.14 eV, 52% of their mean size (0.14 eV without RPBE)", "signs": "agree"}, "rates": {"about": "By transition-state theory, at kT/h over the highest in free energy of the top and the two sides, with no tunnelling, diffusion or count of equivalent paths. Where two fragments meet, a constant is per site, and is to be multiplied by both coverages. The adsorbate's atoms vibrate harmonically on a rigid slab, with imaginary modes and those under 50 cm⁻¹ raised to that, which understates the entropy of what is loosely bound.", "°C": [200, 300, 400], "forward": {"rev-vdW-DF2_zero_point_change_to_the_top_eV": -0.03, "rev-vdW-DF2_prefactor_over_the_top_at_300_°C_per_s": "4.2e+12", "log10_rate_constant_per_s": {"rev-vdW-DF2": [9.9, 10.4, 10.8], "r²SCAN+rVV10": [9.9, 10.4, 10.8], "optB88-vdW": [9.8, 10.3, 10.7], "RPBE": [10.2, 10.7, 11.0], "range": [0.4, 0.4, 0.3], "range_without_RPBE": [0.1, 0.1, 0.1]}}, "backward": {"rev-vdW-DF2_zero_point_change_to_the_top_eV": -0.04, "rev-vdW-DF2_prefactor_over_the_top_at_300_°C_per_s": "5.6e+12", "log10_rate_constant_per_s": {"rev-vdW-DF2": [7.6, 8.6, 9.2], "r²SCAN+rVV10": [6.6, 7.7, 8.5], "optB88-vdW": [7.9, 8.8, 9.4], "RPBE": [6.9, 7.9, 8.7], "range": [1.3, 1.1, 0.9], "range_without_RPBE": [1.3, 1.1, 0.9]}}}, "in_rev-vdW-DF2": {"apart": {"RuO(CH2CHCHCH2)*": "Ru to 4 Ru; C to 1 Ru (×2); C to 2 Ru; H to 1 Ru; O to 1 Ru", "Ru(CH2CHCHCH2)*": "Ru to 3 Ru; C to 3 Ru", "O*": "O to 3 Ru"}, "along_the_path": {"before": {"eV_against_the_top_on_the_structures_mesh": -0.11, "parting_Ru1–O12_Å": 2.03, "bonded": "Ru to 3 Ru; C to 1 Ru; C to 3 Ru; O to 2 Ru"}, "top": {"eV_against_the_top_on_the_structures_mesh": 0.0, "parting_Ru1–O12_Å": 2.32, "bonded": "Ru to 3 Ru; C to 1 Ru; C to 3 Ru; O to 3 Ru"}, "after": {"eV_against_the_top_on_the_structures_mesh": -0.12, "parting_Ru1–O12_Å": 2.92, "bonded": "Ru to 3 Ru; C to 1 Ru; C to 3 Ru; O to 3 Ru"}}, "at_the_top": {"bonds_to_the_slab_Å": {"Ru1–Ru(s)": [2.28, 2.54, 2.59], "C7–Ru(s)": [2.24], "C9–Ru(s)": [2.23, 2.41, 2.45], "O12–Ru(s)": [2.01, 2.04, 2.38]}, "own_bonds_Å": {"Ru1–C2": 2.13, "Ru1–C5": 2.15, "C2–C5": 1.43, "C5–C7": 1.47, "C7–C9": 1.45, "Ru1–O12": 2.32}, "bader_charge_e": -0.95, "bader_charges_e": {"Ru1": 0.38, "C2": -0.17, "C5": -0.11, "C7": -0.09, "C9": -0.26, "O12": -0.9}, "work_function_eV": {"clean": 5.3, "with_it": 4.55}, "d_band_centre_of_the_bonded_atoms_when_clean_eV": -1.46, "largest_move_of_a_slab_atom_Å": 0.17, "wavenumbers_cm-1": "142i 70 103 140 163 184 206 297 321 332 389 418 467 470 534 649 688 776 831 861 872 1013 1029 1110 1161 1174 1246 1289 1381 1429 2623 2680 2998 3006 3029 3085", "structure_Å": "Ru1 0.00 0.00 1.83; C2 -0.96 0.26 3.72; H3 -0.23 0.22 4.53; H4 -1.82 -0.40 3.83; C5 -1.08 1.48 2.97; H6 -0.38 2.29 3.18; C7 -2.34 1.90 2.33; H8 -3.24 1.38 2.65; C9 -2.48 3.25 1.81; H10 -3.46 3.76 2.07; H11 -1.62 3.92 2.07; O12 1.30 -1.89 1.45; Ru(s) -1.26 -0.62 0.03; Ru(s) 1.69 -0.54 0.02; Ru(s) 0.29 1.87 0.05; Ru(s) -2.46 1.82 0.10; Ru(s) -3.84 4.12 0.02; Ru(s) -1.09 4.16 0.02; Ru(s) 0.20 -2.91 0.07; Ru(s) 2.95 -2.87 0.04"}}, "run_times": ["a search for a fragment's poses with the learned potential PET-MAD (76 atoms): 622 s on 16 vCPUs (AMD EPYC).", "a search for a step's saddles with the learned potential PET-MAD (76 atoms): 1,310 s on 16 vCPUs (AMD EPYC).", "rev-vdW-DF2 search for a saddle and its ends in our DFT code, with the learned potential PET-MAD choosing the steps, 2 runs (76 atoms): 426 to 840 s each on 16 vCPUs (AMD EPYC).", "rev-vdW-DF2 relaxation of a slab in our DFT code (64 atoms): 29 s on 16 vCPUs (AMD EPYC).", "rev-vdW-DF2 single point on a slab in our DFT code, with a search for lower electronic states, 3 runs (64 to 76 atoms): 18 to 402 s each on 16 vCPUs (AMD EPYC).", "r²SCAN+rVV10 single point on a slab in our DFT code, with a search for lower electronic states, 2 runs (64 to 76 atoms): 115 to 207 s each on 16 vCPUs (AMD EPYC).", "optB88-vdW single point on a slab in our DFT code, with a search for lower electronic states, 2 runs (64 to 76 atoms): 35 to 100 s each on 16 vCPUs (AMD EPYC).", "RPBE single point on a slab in our DFT code, with a search for lower electronic states, 2 runs (64 to 76 atoms): 31 to 73 s each on 16 vCPUs (AMD EPYC).", "searches for saddles and their ends with a learned potential, and not DFT (76 atoms): 16 s on one shared H100.", "rev-vdW-DF2 force constants of an adsorbate by finite differences in our DFT code, 2 runs (76 atoms): 754 to 763 s each on 16 vCPUs (AMD EPYC)."]}